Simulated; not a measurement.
{"formula": "MgRu5Ga6", "space_group": "Immm", "property": "plasma frequency and Fermi velocity", "method": {"name": "r²SCAN", "program": "The DFT code and BoltzTraP2 26.3.1", "known_error": "In our tests on 28 metals, its plasma frequencies missed the measured ones by 13% in the median and were mostly too high, most of all in the magnets Fe and FeSn, at 1.7 and 2.6 times the measured."}, "notes": ["BoltzTraP2 interpolated the bands from 560 irreducible k-points. The sums over the Fermi surface are at 300 K, without spin–orbit coupling. The plasma frequency is Drude's, unscreened. All electrons are taken to have one mean free path λ, which isn't calculated. Correlations that make electrons heavier are left out."], "values": {"plasma_frequency_eV": 3.78, "rms_fermi_velocity_1e5_m_per_s": 6.18, "resistivity_times_mean_free_path_1e-16_ohm_m2": 22.1, "lowest_plasma_frequency_eV": 2.97, "highest_plasma_frequency_eV": 4.58, "resistivity_times_mean_free_path_along_best_axis_1e-16_ohm_m2": 17.6, "resistivity_times_mean_free_path_along_worst_axis_1e-16_ohm_m2": 31.7}, "structure": {"cell": {"a": 4.267, "b": 6.152, "c": 12.691}, "sites": [["Mg", "2a", 0, 0, 0], ["Ru", "2d", 0.5, 0, 0.5], ["Ru", "4i", 0, 0, 0.3302], ["Ru", "4j", 0.5, 0, 0.1492], ["Ga", "4h", 0, 0.2217, 0.5], ["Ga", "8l", 0, 0.2646, 0.1753]], "relaxed_in": "r²SCAN", "starting_structure": "a calculated one from the Alexandria database"}, "ground_state": {"method": "r²SCAN", "program": "dft", "energy_above_hull_meV_per_atom": 0, "magnetic_order": "none"}, "notes_on_the_results": {"notes": ["The plasma frequency is 4.58 eV along a, 3.62 along b and 2.97 along c, with a root mean square of 3.78. On their own k-mesh, these sums have 0.20 states per eV and atom at the Fermi level.", "The resistivity times λ is 17.6 × 10⁻¹⁶ Ω m² along a, 21.2 along b and 31.7 along c, with a harmonic mean of 22.1."]}, "run_times": {"this_property": ["r²SCAN single point with band energies, 5 runs (12 atoms, 243 k-points): from 11 s (bands at 93 k-points) to 21 s (bands at 320 k-points) on 16 vCPUs (AMD EPYC), summing to 82 s.", "BoltzTraP2, band interpolation and Boltzmann transport, 3 runs (12 atoms, 5 bands): from 4 s (93 irreducible k-points) to 6 s (560 irreducible k-points) on 4 vCPUs (AMD EPYC), summing to 14 s.", "Together these used 23 vCPU-minutes."]}}